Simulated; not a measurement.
{"formula": "Cs3Ga2F9", "space_group": "P6_3/mmc", "property": "orbital make-up of the electronic states", "method": {"name": "r²SCAN, with Löwdin's projections of the states", "program": "our DFT code", "known_error": "In our tests on 61 crystals, our DFT code and VASP agreed within 0.05 eV on a centre and 1 point on a share nine times in ten, but another choice of orbitals often changes a share by 10 to 60% of itself, and typically moves a centre by 0.1 eV, or by 0.3 for an early metal's d and 0.7 for a metal's p."}, "notes": ["Our DFT code projects the states on free atoms' orbitals, made orthogonal by Löwdin's method, and our own script averages over energy, so counts and shares are approximate.", "A shell's centre is the mean energy of the middle 80% of its filled states, over all its element's atoms, and its marks are the means around their 10% and 90% points. Its count includes its share of the bonds, so a formally empty shell has one too.", "What a shell has below the lowest energy that is counted, as in the 2s bands of N, O and F, is left out, so its count can be short.", "Energies are from the valence-band top, and states are counted down to −12 eV, or −17 for Cs 5p and Ga 4s. A shell may have gaps between its marks, so its centre is a mean and needn't be a level. Weight in a distant band can pull a mark far out, and the centre too.", "The shares of the highest filled and the lowest empty state are means over any states that are degenerate with them. Those within 0.3 eV can differ, since a flatter band nearby can outweigh that state.", "The empty d shell of Cs isn't projected on, so the other atoms' shares take in part of that weight.", "These states are calculated without spin–orbit coupling, which would split Cs 5p.", "The remaining notes are on the crystal's structure and ground state.", "The gap of a halide in r²SCAN is typically 25 to 35% too narrow, by our tests."], "caution": "Some of these results are doubtful; see the notes after them.", "structure": {"cell": {"a": 6.309, "c": 14.702}, "sites": [["Cs", "2c", "1/3", "2/3", 0.25], ["Cs", "4f", "1/3", "2/3", 0.5665], ["Ga", "4e", 0, 0, 0.1533], ["F", "6h", 0.8695, 0.739, 0.25], ["F", "12k", 0.1481, 0.2962, 0.0955]], "relaxed_in": "r²SCAN", "starting_structure": "a calculated one from the Materials Cloud three-dimensional crystals database, as copied in the data set Massive Atomic Diversity"}, "values": {"filled_shells": {"Cs 5p": {"electrons_per_atom": 5.9, "centre_eV": -3.96, "lower_mark_eV": -4.4, "upper_mark_eV": -2.5}, "Ga 4s": {"electrons_per_atom": 0.4, "centre_eV": -4.43, "lower_mark_eV": -4.7, "upper_mark_eV": -3.4}, "Ga 4p": {"electrons_per_atom": 0.6, "centre_eV": -2.63, "lower_mark_eV": -4.2, "upper_mark_eV": -1.4}, "F 2p": {"electrons_per_atom": 5.7, "centre_eV": -1.04, "lower_mark_eV": -3.4, "upper_mark_eV": -0.2}}, "shares_within_0.3_eV_of_the_valence_band_top_percent": {"F 2p": 97, "the rest": 3}, "shares_within_0.3_eV_of_the_conduction_band_bottom_percent": {"Ga 4s": 21, "F 2p": 10, "Ga 4p": 1, "the rest": 68}, "shares_of_the_highest_filled_state_percent": {"F 2p": 93, "the rest": 7}, "shares_of_the_lowest_empty_state_percent": {"Ga 4s": 19, "F 2p": 9, "the rest": 72}}, "ground_state": {"method": "r²SCAN", "program": "our DFT code", "energy_above_hull_meV_per_atom": 0, "magnetic_order": "none"}, "notes_on_the_results": {"notes": ["The highest energy at which Cs 5p holds most of the states is −3.61 eV, and the next band begins 0.80 eV above that.", "The rest of the states lies in shells that aren't named, such as most elements' outer s, or in no orbital, as between the atoms. At the conduction-band bottom it is so large that the named shells are a poor description. Most metals' empty p shells aren't projected on, so their neighbours' counts and shares take in part of that weight."]}, "run_times": {"this_property": ["Our DFT code, r²SCAN single point with density of states (28 atoms, 75 k-points, 400-point k-mesh for the density of states): 28 s on 16 vCPUs (AMD EPYC)."]}}